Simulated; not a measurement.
{"formula": "SiAs2", "space_group": "Pa-3", "property": "relaxed structure and ground state", "method": {"name": "r²SCAN+D4", "program": "dft", "in_general": "The crystal is relaxed with density functional theory in a plane-wave PAW code, using r²SCAN+D4, with spin. That is r²SCAN, a meta-GGA functional, with the D4 correction for dispersion forces. DFT starts from a learned potential's guess (PET-MAD or PET-OMat) where that lies near the starting structure, and from the starting structure too where the guess goes far. A few collinear magnetic orders are tried wherever a moment survives, and the relaxation keeps the starting symmetry unless such an order lowers it. All this is at 0 K, for perfectly ordered crystals, without zero-point energy, spin–orbit coupling or a Hubbard U. D4 adds an attraction between pairs of atoms, whose strength goes by their elements, their numbers of neighbours and their estimated charges, and a term for triples. For many elements the pairs' strength can change abruptly with the number of neighbours, which put steps of up to 40 meV per atom in the energies of their measured crystals as we scaled the cells. Such steps turned up with Be, Na, Mg, K, Ca, Cr, Mn, Fe, Co, Ni, Rb, Sr, Tc, Ru, Pd, In, Sn, Cs, Ba, Eu, Re, Os, Tl and Pb, though seldom with some of them. Smaller ones, of up to about 7 meV per atom, also turned up with some of the other elements, most often Mo and W."}, "values": {"volume_Å3_per_atom": 18.24, "density_g_per_cm3": 5.4, "formation_energy_eV_per_atom": 0.0, "band_gap_eV": 0.0, "magnetic_order": "none"}, "structure": {"cell": {"a": 6.026}, "sites": [["Si", "4a", 0, 0, 0], ["As", "8c", 0.3851, 0.3851, 0.3851]], "relaxed_in": "r²SCAN+D4", "starting_structure": "a calculated one from the Materials Project", "before_relaxation": {"space_group": "Pa-3", "cell": {"a": 6.104}, "sites": [["Si", "4a", 0, 0, 0], ["As", "8c", 0.3843, 0.3843, 0.3843]]}}, "notes_on_the_results": {"notes": ["Relaxed SiAs₂: space group Pa-3, 12 atoms in the primitive cell, 18.24 Å³ per atom, 5.40 g/cm³", "Neighbours: Si has 6 As at 2.52 Å [SiAs₆ octahedron, angles 86 to 94°]. As has 1 As at 2.40 Å and 3 Si at 2.52 Å.", "Formation energy: 0.000 eV per atom, from Si (space group Fd-3m) and grey As (space group R-3m).", "Magnetism: no moments survive from a start with parallel spins.", "Band gap (r²SCAN+D4): none, so it is a metal. Its electrons could fill whole bands, but these overlap the next by at least 0.74 eV. The density of states at the Fermi level, averaged over about 0.1 eV, is 0.15 per eV per atom."]}, "run_times": {"this_calculation": ["r²SCAN+D4 single point, 4 runs (12 atoms): from 5 s (128 k-points, light settings) to 8 s (432 k-points) on 4 vCPUs (AMD EPYC), summing to 26 s.", "r²SCAN+D4 relaxation (12 atoms, 250 k-points, 5 steps): 6 s on 16 vCPUs (AMD EPYC).", "r²SCAN+D4 single point with band energies (12 atoms, 250 k-points, bands at 69 k-points): 6 s on 16 vCPUs (AMD EPYC).", "Together these used 4.9 vCPU-minutes."]}}